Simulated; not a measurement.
{"formula": "MoAl", "space_group": "Fd-3m", "property": "plasma frequency and Fermi velocity", "method": {"name": "r²SCAN", "program": "The DFT code and BoltzTraP2 26.3.1", "known_error": "In our tests on 28 metals, its plasma frequencies missed the measured ones by 13% in the median and were mostly too high, most of all in the magnets Fe and FeSn, at 1.7 and 2.6 times the measured."}, "notes": ["BoltzTraP2 interpolated the bands from 1903 irreducible k-points. The sums over the Fermi surface are at 300 K, without spin–orbit coupling. The plasma frequency is Drude's, unscreened. All electrons are taken to have one mean free path λ, which isn't calculated. Correlations that make electrons heavier are left out."], "caution": "The crystal's structure or ground state is in some doubt; see the notes after the results.", "structure": {"origin_choice": 2, "cell": {"a": 6.199}, "sites": [["Mo", "8a", 0.125, 0.125, 0.125], ["Al", "8b", 0.375, 0.375, 0.375]], "relaxed_in": "r²SCAN", "starting_structure": "a calculated one from the Alexandria database"}, "values": {"plasma_frequency_eV": 3.48, "rms_fermi_velocity_1e5_m_per_s": 5.43, "resistivity_times_mean_free_path_1e-16_ohm_m2": 23.5}, "ground_state": {"method": "r²SCAN", "program": "dft", "energy_above_hull_meV_per_atom": 82, "magnetic_order": "none"}, "notes_on_the_results": {"notes": ["On their own k-mesh, these sums have 0.23 states per eV and atom at the Fermi level.", "The remaining notes are on the crystal's structure and ground state.", "Another structure of this formula, one from Alexandria in space group P4/nmm, lies 15 meV per atom below the crystal."]}, "run_times": {"this_property": ["r²SCAN single point with band energies, 8 runs (4 atoms, 9×9×9 k-mesh): from 5 s (bands at 320 k-points) to 11 s (bands at 752 k-points) on 4 vCPUs (Intel Xeon), summing to 63 s.", "r²SCAN single point with band energies (4 atoms, 9×9×9 k-mesh, bands at 1,903 k-points): 6 s on 16 vCPUs (Intel Xeon).", "BoltzTraP2, band interpolation and Boltzmann transport, 5 runs (4 atoms, 3 bands): from 7 s (56 irreducible k-points) to 58 s (1,903 irreducible k-points) on 4 vCPUs (AMD EPYC), summing to 98 s.", "Together these used 12 vCPU-minutes."]}}